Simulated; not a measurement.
{"formula": "CaLaNi", "space_group": "Cmcm", "property": "relaxed structure and formation energy", "method": {"name": "r²SCAN", "program": "dft", "known_error": "On alloys and other crystals with few anions or none in our tests, it missed measured formation enthalpies by 0.05 eV per atom and volumes by 1.5% on average. Its competing phases and elements may have used one too. Put on one zero, their energies agreed within 0.13 meV per atom in nine of ten, but about one magnetic run in fifty ended in another state."}, "notes": ["A learned potential took the relaxation's first steps, and DFT finished it. No distortion of lower symmetry was looked for, except any that an order of spins or orbitals brings, so the crystal may be unstable against one.", "The hull is built from a list of measured and predicted phases of these elements, in the same method. Most of those were relaxed by a learned potential and then loosely by DFT, which in a few left the potential's cell as it was.", "In our tests the cohesive energies of 22 transition metals missed by 0.4 eV per atom on average, and a compound carries its elements' errors in proportion.", "The states at the Fermi level are averaged over about 0.1 eV.", "The formation energy is relative to fcc Ca, double hcp La and ferromagnetic fcc Ni.", "Our list of phases has no other structure of this formula, so none was compared."], "values": {"formation_energy_eV_per_atom": -0.175, "energy_above_hull_meV_per_atom": 1, "cohesive_energy_eV_per_atom": 3.73, "band_gap_eV": 0.0, "states_at_fermi_level_per_eV_per_atom": 0.85, "unenhanced_sommerfeld_coefficient_mJ_per_K2_per_mol_of_atoms": 2.01, "density_g_per_cm3": 4.46, "volume_Å3_per_atom": 29.49, "magnetic_order": "none", "dimensions_of_bonding": 3, "is_polar": false, "nearest_neighbours_Å": {"Ni–Ni": 2.65, "La–Ni": 2.91, "Ca–Ni": 3.34}, "neighbours": {"Ca": "1 Ni at 3.34 Å, 8 Ca (2 at 3.89, 4 at 3.91 and 2 at 4.12 Å) and 4 La at 3.89 Å", "La": "6 Ni (4 at 2.91 and 2 at 3.04 Å), 4 La (2 at 3.64 and 2 at 3.89 Å) and 4 Ca at 3.89 Å", "Ni": "2 Ni at 2.65 Å, 6 La (4 at 2.91 and 2 at 3.04 Å) and 1 Ca at 3.34 Å"}, "lowest_mixture_of_other_formulas": [{"formula": "LaNi", "space_group": "Cmcm", "share_of_atoms": 0.667, "formation_energy_eV_per_atom": -0.264, "structure_is_from": "the Materials Project"}, {"formula": "Ca", "share_of_atoms": 0.333}], "energy_above_that_mixture_meV_per_atom": 1}, "structure": {"cell": {"a": 3.889, "b": 22.058, "c": 4.125}, "sites": [["Ca", "4c", 0, 0.189, 0.25], ["La", "4c", 0, 0.4321, 0.25], ["Ni", "4c", 0, 0.0378, 0.25]], "relaxed_in": "r²SCAN", "before_relaxation": {"source": "a calculated one from the Alexandria database", "space_group": "Cmcm", "cell": {"a": 3.904, "b": 21.465, "c": 4.2}, "sites": [["Ca", "4c", 0, 0.1894, 0.25], ["La", "4c", 0, 0.4308, 0.25], ["Ni", "4c", 0, 0.0395, 0.25]]}}, "notes_on_the_results": {"notes": ["The relaxed crystal is itself among the listed phases, one from Alexandria.", "No lower state came from starting with parallel spins."]}, "run_times": {"relaxation_and_ground_state": ["The learned potential PET-OMat, first guess at the structure, which DFT may not use (6 atoms): 8 s on 4 vCPUs (AMD EPYC).", "r²SCAN single point, 5 runs (6 atoms): from 7 s (243 k-points, light settings) to 27 s (243 k-points, spin-polarised, light settings) on 4 vCPUs, summing to 73 s.", "r²SCAN relaxation (6 atoms, 240 k-points, 6 steps): 21 s on 4 vCPUs (AMD EPYC 9R45).", "r²SCAN single point with band energies (6 atoms, 240 k-points, bands at 254 k-points): 27 s on 4 vCPUs (Intel Xeon 6975P-C).", "Together these used 8.6 vCPU-minutes."]}}